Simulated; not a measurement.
{"formula": "YCu4P2", "space_group": "P4_2/mnm", "property": "electric field gradients and quadrupole couplings", "method": {"name": "r²SCAN", "program": "dft", "known_error": "In our tests on 74 crystals, 83 quadrupole couplings of various elements lay typically 10% from the measured ones, and within 25% four times in five, though small ones can be far off."}, "notes": ["The gradients are for atoms at rest. Vzz is the tensor's principal value of largest size. A coupling is the size of eQVzz/h, for the isotope's tabulated quadrupole moment Q (Stone, IAEA, INDC(NDS)-0833, 2021)."], "caution": "Some of these results are doubtful; see the notes after them.", "structure": {"cell": {"a": 7.209, "c": 3.779}, "sites": [["Y", "2a", 0, 0, 0], ["Cu", "8i", 0.164, 0.5839, 0], ["P", "4f", 0.2869, 0.2869, 0]], "relaxed_in": "r²SCAN", "starting_structure": "a calculated one from the Alexandria database"}, "values": {"sites": {"Y": {"Vzz_1e21_V_per_m2": -1.12, "asymmetry": 0.39}, "Cu": {"Vzz_1e21_V_per_m2": -0.23, "asymmetry": 0.87, "Vzz_axis": "at right angles to c", "isotope": "63Cu", "quadrupole_coupling_size_MHz": 1.23, "highest_NQR_line_MHz": 0.686}, "P": {"Vzz_1e21_V_per_m2": 3.85, "asymmetry": 0.93}}}, "ground_state": {"method": "r²SCAN", "program": "dft", "energy_above_hull_meV_per_atom": 0, "magnetic_order": "none"}, "notes_on_the_results": {"notes": ["At Cu, a coarser mesh of k-points changes the gradient by 21%.", "By Löwdin's projections, Cu's d orbitals hold 9.74 electrons, and dxy + dx²−y² − (dxz + dyz)/2 − dz² is +0.03, with z along the axis of Vzz. These counts move charge from anions to cations, so they compare only between sites with like neighbours, and to about 0.03 electron. A positive imbalance makes Vzz more positive, but uneven p orbitals, which aren't counted, often outweigh it.", "At Y and P, a coarser mesh of k-points may change the gradient by up to a quarter, or by 0.04 × 10²¹ V/m² where it is small.", "Where the asymmetry is near 1, Vzz's sign and axis say little."]}, "run_times": {"this_property": ["r²SCAN single point with electric field gradients (14 atoms, 980 k-points): 17 s on 16 vCPUs (AMD EPYC).", "r²SCAN single point with electric field gradients (14 atoms, 448 k-points): 24 s on 4 vCPUs (AMD EPYC).", "r²SCAN single point (14 atoms, 448 k-points): 34 s on 4 vCPUs (AMD EPYC).", "Together these used 8.4 vCPU-minutes."]}}